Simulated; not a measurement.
{"formula": "Mn2PuO6", "space_group": "Pnnm", "property": "orbital make-up of the electronic states", "method": {"name": "r²SCAN+U (U = 1.7 eV on Mn and 1 eV on Pu), with Löwdin's projections of the states", "program": "dft", "known_error": "We haven't tested it with a U on an f shell, and without a U another choice of orbitals often changes a share by 10 to 60% of itself, and typically moves a centre by 0.1 eV, or by 0.3 for an early metal's d and 0.7 for a metal's p."}, "notes": ["The DFT code projects the states on free atoms' orbitals, made orthogonal by Löwdin's method, and our own script averages over energy, so counts and shares are approximate.", "A shell's centre is the mean energy of the middle 80% of its filled states, over all its element's atoms, and its marks are the means around their 10% and 90% points. Its count includes its share of the bonds, so a formally empty shell has one too.", "What a shell has below the lowest energy that is counted, as in the 2s bands of N, O and F, is left out, so its count can be short.", "Energies are from the valence-band top, and states are counted down to −12 eV. A shell may have gaps between its marks, so its centre is a mean and needn't be a level. Weight in a distant band can pull a mark far out, and the centre too.", "The U lowers the filled states of the shell that it acts on and raises the empty ones, so these figures depend on its size.", "In reality the 5f states of Pu are much changed by spin–orbit coupling and by correlation, which are left out, so their figures are only a rough guide.", "The shares of the highest filled and the lowest empty state are means over any states that are degenerate with them. Those within 0.3 eV can differ, since a flatter band nearby can outweigh that state.", "The rest of the states lies in shells that aren't named, such as most elements' outer s, or in no orbital, as between the atoms. Most metals' empty p shells aren't projected on, so their neighbours' counts and shares take in part of that weight.", "The d shell of Pu is wide enough to take in part of the neighbours' states, so its weight in the filled states can be too high.", "The remaining notes are on the crystal's structure and ground state.", "In our tests on oxides, the gap in r²SCAN with a U missed measured ones by 0.5 eV on average, and was about as often too wide as too narrow.", "r²SCAN+U can choose the wrong magnetic order, or give one to a crystal that really has none."], "caution": "The crystal's structure or ground state is in some doubt; see the notes after the results.", "values": {"filled_shells": {"Mn 3d": {"electrons_per_atom": 4.9, "centre_eV": -4.0, "lower_mark_eV": -6.0, "upper_mark_eV": -1.3}, "Pu 6d": {"electrons_per_atom": 1.5, "centre_eV": -4.92, "lower_mark_eV": -6.5, "upper_mark_eV": -2.5}, "Pu 5f": {"electrons_per_atom": 4.8, "centre_eV": -2.5, "lower_mark_eV": -4.7, "upper_mark_eV": -1.1}, "O 2p": {"electrons_per_atom": 4.7, "centre_eV": -3.74, "lower_mark_eV": -5.9, "upper_mark_eV": -1.6}}, "shares_within_0.3_eV_of_the_valence_band_top_percent": {"O 2p": 53, "Mn 3d": 35, "Pu 5f": 7, "Pu 6d": 1, "the rest": 4}, "shares_within_0.3_eV_of_the_conduction_band_bottom_percent": {"Pu 5f": 46, "Mn 3d": 26, "O 2p": 22, "the rest": 6}, "shares_of_the_highest_filled_state_percent": {"O 2p": 62, "Mn 3d": 36, "the rest": 2}, "shares_of_the_lowest_empty_state_percent": {"Pu 5f": 52, "Mn 3d": 25, "O 2p": 16, "the rest": 7}, "other_spins_edge_below_the_valence_band_top_eV": 1.25, "other_spins_edge_above_the_conduction_band_bottom_eV": 1.56, "top_and_bottom_have_opposite_spins": false}, "structure": {"cell": {"a": 4.729, "b": 5.086, "c": 9.22}, "sites": [["Mn", "4e", 0, 0, 0.2016], ["Pu", "2c", 0, 0.5, 0], ["O", "4g", 0.2035, 0.1875, 0], ["O", "8h", 0.2281, 0.6952, 0.176]], "relaxed_in": "r²SCAN+U (U = 1.7 eV on Mn and 1 eV on Pu)", "starting_structure": "a calculated one from the Alexandria database"}, "ground_state": {"method": "r²SCAN+U", "program": "dft", "energy_above_hull_meV_per_atom": 233, "magnetic_order": "ferromagnetic"}, "notes_on_the_results": {"notes": ["The remaining notes are on the crystal's structure and ground state.", "The ground state's moments on plutonium are the spins alone, without the orbital moments that spin–orbit coupling brings. The real moments on plutonium, and their order, may be quite different, or they may vanish.", "The electrons with a U may settle in several states, and this is the lowest that a search found in this cell."]}, "run_times": {"this_property": ["r²SCAN+U single point with density of states (18 atoms, 144 k-points, 792-point k-mesh for the density of states, spin-polarised): 3.0 min on 16 vCPUs (Intel Xeon)."]}}